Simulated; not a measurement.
{"formula": "Cr2MnIrN", "space_group": "Pmm2", "property": "relaxed structure and formation energy", "method": {"name": "r²SCAN", "program": "dft", "known_error": "On magnetic metals in our tests, it missed measured formation enthalpies by 0.08 eV per atom and volumes by 2% on average. Its competing phases and elements may have used any of our builds. Put on one zero, their energies agreed within 0.13 meV per atom in nine of ten, but about one magnetic run in fifty ended in another state."}, "notes": ["A learned potential took the relaxation's first steps, and DFT finished it. No distortion of lower symmetry was looked for, except any that an order of spins or orbitals brings, so the crystal may be unstable against one.", "The values with spin–orbit coupling rest on a further run, with no atom moved and the spins started along c. All the others leave it out.", "The hull is built from a list of measured and predicted phases of these elements, in the same method. Most of those were relaxed by a learned potential and then loosely by DFT, which in a few left the potential's cell as it was.", "In our tests the cohesive energies of 22 transition metals missed by 0.4 eV per atom on average, and a compound carries its elements' errors in proportion.", "The states at the Fermi level are averaged over about 0.1 eV.", "A label such as Cr1 counts that element's sites, in the structure's order.", "Our list of phases has no other structure of this formula, so none was compared.", "A non-collinear magnetic order, of which none was calculated, may be lower.", "r²SCAN can give a metal moments that are too large, or that the real one lacks, and can choose the wrong order."], "values": {"formation_energy_eV_per_atom": -0.404, "energy_above_hull_meV_per_atom": 132, "cohesive_energy_eV_per_atom": 4.83, "band_gap_eV": 0.0, "states_at_fermi_level_per_eV_per_atom": 0.77, "unenhanced_sommerfeld_coefficient_mJ_per_K2_per_mol_of_atoms": 1.81, "density_g_per_cm3": 10.1, "volume_Å3_per_atom": 12.01, "magnetic_order": "antiferromagnetic", "kind_of_order_is_decided_in_this_method": true, "net_moment_μB_per_formula_unit": 0.0, "formation_energy_with_spin_orbit_eV_per_atom": -0.402, "band_gap_with_spin_orbit_eV": 0.0, "states_at_fermi_level_with_spin_orbit_per_eV_per_atom": 0.79, "dimensions_of_bonding": 3, "is_polar": true, "nearest_neighbours_Å": {"Cr–N": 1.94, "Mn–N": 1.96, "Mn–Ir": 2.68}, "neighbours": {"Cr1": "2 N at 1.97 and 1.99 Å (180° apart), 4 Cr (2 at 2.68 and 2 at 2.86 Å), 4 Mn (2 at 2.70 and 2 at 2.86 Å) and 4 Ir at 2.76 Å", "Cr2": "2 N at 1.94 Å (172° apart), 4 Cr (2 at 2.68 and 2 at 2.86 Å), 4 Ir (2 at 2.71 and 2 at 2.85 Å) and 4 Mn at 2.77 Å", "Mn": "2 N at 1.96 Å (174° apart), 4 Ir (2 at 2.68 and 2 at 2.87 Å) and 8 Cr (2 at 2.70, 4 at 2.77 and 2 at 2.86 Å)", "Ir": "4 Mn (2 at 2.68 and 2 at 2.87 Å) and 8 Cr (2 at 2.71, 4 at 2.76 and 2 at 2.85 Å) [cuboctahedron]", "N": "4 Cr (2 at 1.94, 1 at 1.97 and 1 at 1.99 Å) and 2 Mn at 1.96 Å [NCr₄Mn₂ octahedron, angles 86 to 94°]"}, "shortest_distances_of_other_pairs_Å": {"Mn–Mn": 3.88, "Ir–Ir": 3.88}, "lowest_mixture_of_other_formulas": [{"formula": "CrN", "space_group": "Fm-3m", "share_of_atoms": 0.4, "formation_energy_eV_per_atom": -0.862, "structure_is_from": "the Materials Project"}, {"formula": "CrMn2Ir", "space_group": "Fm-3m", "share_of_atoms": 0.4, "formation_energy_eV_per_atom": -0.352, "structure_is_by_analogy": true}, {"formula": "CrIr", "space_group": "Pmma", "share_of_atoms": 0.2, "formation_energy_eV_per_atom": -0.249, "structure_is_by_analogy": true}], "energy_above_that_mixture_meV_per_atom": 132}, "structure": {"cell": {"a": 3.879, "b": 3.914, "c": 3.956}, "sites": [["Cr", "1a", 0, 0, 0], ["Cr", "1c", 0.5, 0, 0.4691], ["Mn", "1b", 0, 0.5, 0.5285], ["Ir", "1d", 0.5, 0.5, 0.9943], ["N", "1a", 0, 0, 0.5025]], "relaxed_in": "r²SCAN", "before_relaxation": {"source": "a calculated one from the Alexandria database", "space_group": "P4/mmm", "cell": {"a": 3.839, "c": 3.859}, "sites": [["Cr", "2e", 0, 0.5, 0.5], ["Mn", "1a", 0, 0, 0], ["Ir", "1c", 0.5, 0.5, 0], ["N", "1b", 0, 0, 0.5]]}}, "notes_on_the_results": {"notes": ["The crystal's relaxation began in space group P4/mmm with 5 atoms in the primitive cell, and didn't keep that symmetry.", "The formation energy is relative to antiferromagnetic bcc Cr, antiferromagnetic δ-Mn (lower in r²SCAN than its usual form), fcc Ir and N₂ molecules."]}, "run_times": {"relaxation_and_ground_state": ["The learned potential PET-OMat, first guess at the structure, which DFT may not use (5 atoms): 8 s on 4 vCPUs (AMD EPYC).", "r²SCAN single point, 31 runs: from 5 s (5 atoms, 686 k-points, light settings) to 37 s (10 atoms, 360 k-points, spin-polarised, light settings) on 4 vCPUs (AMD EPYC), summing to 7.8 min.", "r²SCAN single point, 4 runs (10 atoms, spin-polarised): from 10 s (7×7×7 k-mesh, light settings) to 20 s (770 k-points) on 16 vCPUs (AMD EPYC), summing to 53 s.", "r²SCAN relaxation, with its SCF unconverged (5 atoms, 686 k-points, spin-polarised): 87 s on 4 vCPUs (AMD EPYC).", "r²SCAN relaxation (5 atoms, 686 k-points, spin-polarised, 8 steps): 2.0 min on 16 vCPUs (AMD EPYC).", "r²SCAN relaxation, 3 runs (10 atoms, spin-polarised): from 13 s (300 k-points, 8 steps) to 23 s (320 k-points, 7 steps) on 16 vCPUs (AMD EPYC), summing to 57 s.", "r²SCAN single point with band energies (10 atoms, 770 k-points, bands at 324 k-points, spin-polarised): 45 s on 16 vCPUs (AMD EPYC).", "r²SCAN single point with density of states (10 atoms, 144 k-points, 1,152-point k-mesh for the density of states, spin-polarised): 18 s on 16 vCPUs (AMD EPYC).", "r²SCAN+SOC single point with density of states (10 atoms, 144 k-points, 1,152-point k-mesh for the density of states): 47 s on 16 vCPUs (AMD EPYC).", "Together these used 2.1 vCPU-hours."]}}